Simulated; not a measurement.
{"material": "amorphous HfSiO₄", "defect": "Ca in place of Hf", "method": "These results are calculated by density functional theory, in the hybrid HSE06 unless a key names another functional. The film is modelled by 6 periodic cells, with no surface, which were chosen from 8 for a low energy, a wide gap and few dangling bonds. First the learned potential PET-MAD-S 1.6 quenched them from the melt at about 70 K/ps, with springs to keep hot anions from pairing. r²SCAN then aged each by keeping whichever of over 100 local disturbances lowered it, and r²SCAN+rVV10 relaxed it to zero stress. Plain r²SCAN then relaxed its atoms once more. Each site is a random Hf atom of a cell. The film only relaxes about the defect, and isn't melted or annealed with it, so an impurity that was there during growth may be bonded otherwise. Our plane-wave PAW DFT code relaxed each charge at fixed volume and spin, first in r²SCAN (500 eV) from distorted starts and from the neighbouring charges' structures, and then in HSE06 (450 eV) from the best of those, at Γ. Spin–orbit coupling and zero-point motion are left out. Charged cells have Kumagai and Oba's correction, and vertical levels that of Gake et al., both in our own code, with the film's dielectric constants from perturbation theory in r²SCAN, at Γ in one to three of its cells.", "known_error": "In our tests, mostly on vacancies, H and main-group guests in oxides and nitrides, a site's thermodynamic level in HSE06 moved by 0.05 eV in VASP at the same structures (root mean square), by 0.2 in a cell four times as large, and by 0.2 with 60% more starts, which moved a mean of six sites by 0.1. Most hardly moved, and a few by 1 eV or more. Those starts moved HSE06's vertical levels by 0.4 eV, and formation energies in both HSE06 and r²SCAN by 0.2, apart from two sites in Si₃N₄. Where we compared them, HSE06's gaps of such cells lay from about 1.5 eV under measured ones (SiO₂ and AlN) to about 1 over (Nb₂O₅), so whether a level near an edge is in a real film's gap isn't settled.", "check_against_measurements": "In HSE06, eleven vertical levels in amorphous oxides were 0.9 eV from measured absorption, photoemission and detrapping energies (root mean square), which misses our bar of 0.6, though an absorption also has the attraction that these leave out. The error in a change was 1.2 eV, against 2.1 for predicting none. HSE06's thermodynamic levels in two silicate glasses failed against redox potentials in melts: under 80% of pairs were in order, and changes were worse than predicting none. A melt compensates each charge and these cells don't, and the errors follow the defect's charge, by about 1 eV for each unit.", "definitions": "A level is the Fermi level at which two relaxed charges are equal in energy, whatever barrier lies between them. A vertical level keeps the atoms of its first charge, and has no attraction between electron and hole. Each method's edges are its own highest filled and lowest empty levels of the same cell with nothing added. They can be tail states, and they and the film's own traps can lie on the miscoordinated atoms that a fast quench leaves. U is the level at which a charge gains an electron less that at which it loses one. It is given only at sites where every carrier is on or beside the defect, and the spin on the Ca changes in both steps with no bond between anions made or broken, so its mean needn't be the difference of the mean levels. A carrier counts as spread if under about half of it lies in a sphere of 15 atoms' volume. So small a cell can't hold a shallow, hydrogen-like state. A state with no unpaired electron is spin-restricted. Each method has its own state of each charge, which is the lowest that it found, except that one with a spread carrier has to be 0.7 eV lower to count, and one with a carrier trapped elsewhere 0.5 eV. Charges that weren't tried can be lower, as the film itself can trap further carriers. A bond is any contact within 0.45 Å of the covalent radii's sum that no third atom bridges at over 80°. Formation energies have the Fermi level at the method's own valence edge, and exchange atoms with fcc Ca and hcp Hf. They leave out what the glass itself gained, where undoing the defect shows a gain. If the Ca held all the change, its formal valence would be the charge plus 4. An atom's spin or share is that in its Voronoi cell.", "charges_tried": ["0", "−1", "−2"], "site": "4 of 6", "place_angstrom": [9.25, 2.15, 4.93], "bonds_of_the_Hf_that_was_there_in_r2scan": "O at 1.96, O at 2.01, O at 2.13, O at 2.17, O at 2.21, O at 2.23 Å", "the_host_cells_atoms_by_number_of_bonds_in_r2scan": {"Hf": {"5": 4, "6": 9, "7": 5}, "O": {"2": 37, "3": 33, "4": 2}, "Si": {"4": 18}}, "structure_before_relaxing_made_from_the_r2scan_host": {"lattice_angstrom": [[11.671, 0.136, -0.065], [0.136, 11.793, 0.113], [-0.066, 0.114, 11.023]], "positions_angstrom": {"Hf1": [11.41, 11.2, 8.56], "Hf2": [4.65, 9.94, 5.41], "Hf3": [6.62, 8.73, 2.95], "Hf4": [5.67, 0.86, 3.98], "Hf5": [9.27, 8.8, 1.05], "Hf6": [10.23, 3.2, 1.16], "Hf7": [3.83, 8.27, 1.97], "Hf8": [5.29, 6.45, 5.55], "Hf9": [5.61, 5.52, 9.22], "Hf10": [6.31, 8.98, 8.08], "Hf11": [10.28, 2.3, 8.36], "Hf12": [6.39, 11.01, 0.47], "Hf13": [8.24, 10.66, 5.15], "Hf14": [5.71, 2.35, 0.66], "Hf15": [7.97, 11.83, 8.65], "Hf16": [9.15, 7.39, 5.7], "Hf17": [7.79, 4.68, 6.71], "O18": [7.54, 10.64, 6.95], "O19": [0.67, 1.09, 8.43], "O20": [11.48, 3.58, 7.49], "O21": [1.17, 6.86, 9.68], "O22": [1.81, 2.32, 6.34], "O23": [0.93, 4.69, 5.54], "O24": [10.71, 7.82, 8.32], "O25": [3.38, 10.98, 4.02], "O26": [9.76, 3.53, 10.1], "O27": [8.96, 8.13, 10.3], "O28": [9.8, 1.26, 1.34], "O29": [9.29, 5.88, 3.7], "O30": [0.27, 10.84, 6.74], "O31": [4.72, 10.29, 7.57], "O32": [9.98, 5.2, 1.3], "O33": [6.14, 0.87, 2.03], "O34": [3.28, 0.73, 7.89], "O35": [2.2, 9.01, 2.75], "O36": [5.1, 0.8, 10.74], "O37": [0.75, 9.47, 9.25], "O38": [7.55, 3.04, 0.27], "O39": [1.28, 7.79, 7.23], "O40": [2.63, 3.85, 2.88], "O41": [7.49, 4.55, 8.91], "O42": [5.82, 8.44, 6.19], "O43": [0.48, 3.04, 1.47], "O44": [7.77, 3.82, 4.8], "O45": [8.24, 8.19, 7.69], "O46": [6.71, 10.28, 9.63], "O47": [8.19, 11.91, 10.83], "O48": [2.85, 3.02, 0.34], "O49": [10.01, 11.86, 4.85], "O50": [3.21, 7.4, 0.32], "O51": [4.95, 3.49, 9.88], "O52": [6.02, 0.78, 8.04], "O53": [11.15, 2.63, 5.03], "O54": [9.58, 10.19, 8.83], "O55": [1.72, 5.28, 0.78], "O56": [2.62, 9.2, 5.48], "O57": [9.0, 2.96, 6.75], "O58": [11.02, 7.04, 5.2], "O59": [4.76, 8.36, 3.94], "O60": [8.16, 2.05, 8.95], "O61": [5.77, 5.23, 7.15], "O62": [3.35, 5.34, 9.81], "O63": [4.64, 2.51, 4.15], "O64": [10.49, 0.72, 9.95], "O65": [5.55, 7.44, 8.97], "O66": [5.17, 9.63, 1.46], "O67": [9.67, 0.57, 7.51], "O68": [6.45, 5.68, 0.0], "O69": [5.45, 6.95, 2.13], "O70": [7.2, 4.95, 2.42], "O71": [1.85, 6.92, 4.72], "O72": [10.32, 10.45, 0.78], "O73": [4.59, 5.15, 4.21], "O74": [0.56, 10.4, 4.23], "O75": [7.75, 9.99, 1.79], "O76": [9.26, 3.27, 3.03], "O77": [0.17, 5.55, 3.18], "O78": [9.28, 5.81, 6.89], "O79": [6.27, 10.54, 4.17], "O80": [7.31, 6.32, 5.37], "O81": [7.77, 7.42, 1.72], "O82": [2.49, 3.04, 8.75], "O83": [10.49, 7.73, 2.14], "O84": [10.0, 9.55, 5.61], "O85": [8.04, 8.71, 4.37], "O86": [7.51, 0.94, 4.7], "O87": [4.97, 3.69, 1.9], "O88": [4.8, 0.22, 5.76], "O89": [3.67, 6.99, 6.59], "Si90": [9.37, 8.56, 8.81], "Si91": [6.72, 6.18, 1.47], "Si92": [3.33, 3.66, 9.94], "Si93": [0.61, 7.98, 8.66], "Si94": [10.43, 6.18, 2.49], "Si95": [9.82, 11.92, 0.34], "Si96": [11.12, 10.73, 5.34], "Si97": [4.7, 0.16, 7.4], "Si98": [4.22, 3.85, 3.33], "Si99": [2.11, 9.98, 4.02], "Si100": [0.49, 3.26, 6.1], "Si101": [2.05, 1.76, 7.84], "Si102": [0.53, 5.99, 4.7], "Si103": [2.3, 6.34, 10.68], "Si104": [8.12, 3.38, 9.85], "Si105": [1.89, 3.8, 1.45], "Si106": [8.33, 4.56, 3.47], "Si107": [2.34, 7.66, 6.06], "Ca108": [9.25, 2.15, 4.93]}}, "gap_in_hse06_ev": 5.93, "gap_in_r2scan_ev": 4.77, "levels": [{"charges": "0/−1", "above_valence_edge_in_hse06_ev": 1.9, "below_conduction_edge_in_hse06_ev": 4.04, "above_valence_edge_in_r2scan_ev": 0.83, "notes_on_hse06": ["Here the spin changes on the atoms beside the Ca, and hardly on the Ca itself."]}, {"charges": "−1/−2", "above_valence_edge_in_hse06_ev": 1.96, "below_conduction_edge_in_hse06_ev": 3.98, "above_valence_edge_in_r2scan_ev": 1.23, "notes_on_hse06": ["Here the spin changes on the atoms beside the Ca, and hardly on the Ca itself."]}], "vertical_levels": [{"from_charge": "−1", "to_charge": "−2", "above_valence_edge_in_hse06_ev": 3.84, "below_conduction_edge_in_hse06_ev": 2.09}, {"from_charge": "−2", "to_charge": "−1", "above_valence_edge_in_hse06_ev": 0.56, "below_conduction_edge_in_hse06_ev": 5.37}], "states_in_hse06": [{"charge": "0", "unpaired_electrons": 0, "carriers": "on or beside the defect", "lowest_of_the_charges_tried_at_fermi_levels": "below 1.90 eV", "formation_energy_in_r2scan_ev": 5.11, "bonds_of_the_added_Ca": "O at 2.18, O at 2.21, O at 2.23, O at 2.26, O at 2.51 Å", "new_bonds_between_anions": ["O53–O57 at 1.45 Å"], "other_minima": [{"uncorrected_energy_over_this_in_hse06_ev": -0.07, "unpaired_electrons": 0, "carriers": "some trapped elsewhere in the film"}, {"uncorrected_energy_over_this_in_hse06_ev": 1.02, "unpaired_electrons": 2}], "unpaired_electrons_tried_in_either_method": [0, 2], "starts": {"HSE06": 4, "r²SCAN": 25}, "largest_force_ev_per_angstrom": 0.014, "relaxed_positions_of_atoms_that_moved_over_0.15_angstrom": {"Hf11": [10.36, 2.24, 8.56], "O20": [11.57, 3.77, 8.05], "O21": [1.08, 6.8, 9.8], "O22": [1.45, 2.42, 6.42], "O23": [0.78, 4.84, 5.77], "O25": [3.25, 10.83, 4.06], "O32": [10.19, 5.31, 1.21], "O34": [3.23, 0.78, 7.69], "O35": [2.19, 8.8, 2.81], "O38": [7.4, 2.96, 0.12], "O39": [1.32, 7.68, 7.35], "O49": [10.04, 11.54, 4.77], "O53": [10.52, 3.26, 5.79], "O56": [2.67, 9.07, 5.58], "O57": [9.45, 3.03, 6.74], "O58": [11.03, 7.19, 5.15], "O60": [8.2, 2.15, 8.75], "O74": [0.51, 10.01, 4.34], "O76": [9.36, 3.47, 2.86], "O84": [9.9, 9.41, 5.87], "O89": [3.7, 6.84, 6.69], "Si96": [11.08, 10.47, 5.43], "Si99": [2.07, 9.74, 4.1], "Si100": [0.31, 3.58, 6.59], "Si107": [2.39, 7.55, 6.19], "Ca108": [9.36, 1.88, 4.42]}}, {"charge": "−1", "unpaired_electrons": 1, "carriers": "on or beside the defect", "lowest_of_the_charges_tried_at_fermi_levels": "above 1.90 eV and below 1.96 eV", "formation_energy_in_r2scan_ev": 5.94, "correction_included_in_hse06_ev": 0.29, "bonds_of_the_added_Ca": "O at 2.17, O at 2.23, O at 2.29, O at 2.34, O at 2.46, O at 2.71 Å", "atoms_with_most_spin": [{"atom": "O57", "spin": 0.72, "from_the_added_atom_angstrom": 2.7, "bonds": "Hf at 2.07, Hf at 2.08, Ca at 2.71 Å"}, {"atom": "O60", "spin": 0.21, "from_the_added_atom_angstrom": 4.4, "bonds": "Si at 1.62, Hf at 2.12, Hf at 2.31 Å"}], "unpaired_electrons_tried_in_either_method": [1], "starts": {"HSE06": 3, "r²SCAN": 12}, "largest_force_ev_per_angstrom": 0.017, "relaxed_positions_of_atoms_that_moved_over_0.15_angstrom": {"Hf6": [10.28, 3.34, 1.04], "Hf11": [10.36, 2.28, 8.21], "O20": [11.65, 3.82, 7.9], "O21": [1.06, 6.84, 9.88], "O22": [1.86, 2.57, 6.48], "O23": [0.31, 4.45, 5.36], "O25": [3.14, 10.68, 4.04], "O28": [9.86, 1.37, 1.23], "O30": [0.24, 10.7, 6.69], "O32": [10.09, 5.36, 1.17], "O35": [2.15, 8.58, 2.83], "O39": [1.28, 7.59, 7.41], "O44": [7.93, 3.89, 4.81], "O49": [10.0, 11.48, 4.67], "O53": [10.98, 2.29, 6.1], "O55": [1.88, 5.33, 0.94], "O56": [2.59, 8.88, 5.54], "O57": [8.8, 3.01, 7.06], "O71": [1.89, 6.48, 5.01], "O74": [0.43, 9.86, 4.27], "O76": [9.38, 3.43, 2.86], "O77": [0.22, 5.69, 3.12], "O82": [2.52, 2.91, 8.92], "O84": [9.88, 9.38, 5.87], "O86": [7.49, 0.79, 4.77], "O88": [4.69, 0.16, 5.66], "O89": [3.71, 6.82, 6.77], "Si93": [0.53, 7.9, 8.78], "Si96": [11.05, 10.43, 5.35], "Si99": [1.99, 9.56, 4.09], "Si100": [0.39, 3.3, 6.45], "Si107": [2.34, 7.4, 6.25], "Ca108": [9.4, 1.93, 4.65]}}, {"charge": "−2", "unpaired_electrons": 0, "lowest_of_the_charges_tried_at_fermi_levels": "above 1.96 eV", "formation_energy_in_r2scan_ev": 7.17, "correction_included_in_hse06_ev": 0.93, "bonds_of_the_added_Ca": "O at 2.17, O at 2.24, O at 2.38, O at 2.38, O at 2.40, O at 2.46 Å", "unpaired_electrons_tried_in_either_method": [0], "starts": {"HSE06": 2, "r²SCAN": 9}, "largest_force_ev_per_angstrom": 0.014, "relaxed_positions_of_atoms_that_moved_over_0.15_angstrom": {"Hf6": [10.24, 3.34, 1.04], "Hf11": [10.26, 2.33, 8.08], "O19": [0.75, 0.99, 8.36], "O20": [11.66, 3.79, 7.83], "O21": [1.08, 6.88, 9.87], "O22": [1.96, 2.58, 6.51], "O23": [0.35, 4.39, 5.31], "O25": [3.12, 10.7, 4.05], "O28": [9.87, 1.37, 1.2], "O32": [10.06, 5.37, 1.17], "O35": [2.14, 8.61, 2.81], "O39": [1.28, 7.6, 7.39], "O49": [9.99, 11.52, 4.67], "O53": [11.14, 2.15, 6.04], "O55": [1.86, 5.37, 0.94], "O56": [2.58, 8.87, 5.52], "O57": [8.91, 3.12, 6.9], "O67": [9.57, 0.46, 7.43], "O71": [1.87, 6.46, 5.0], "O74": [0.41, 9.88, 4.24], "O76": [9.35, 3.43, 2.86], "O82": [2.52, 2.91, 8.96], "O84": [9.89, 9.4, 5.85], "O86": [7.46, 0.82, 4.82], "O88": [4.67, 0.17, 5.67], "O89": [3.69, 6.81, 6.76], "Si96": [11.04, 10.47, 5.33], "Si99": [1.98, 9.57, 4.08], "Si100": [0.46, 3.23, 6.41], "Si102": [0.41, 5.87, 4.71], "Si107": [2.33, 7.39, 6.23], "Ca108": [9.35, 2.04, 4.83]}}]}